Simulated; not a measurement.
{"formula": "Mg2SiO4", "space_group": "Cmc2_1", "property": "point defect", "of": {"defect": "F on O's site", "site": ["O", "4a", 0, 0.4548, 0.9776]}, "method": {"name": "r²SCAN supercell at one k-point, searched from several starting structures in PBEsol, corrected for its size, and set against HSE06's band edges", "program": "VASP 6.6.1, with our DFT code for the band edges and the permittivity, and pydefect 0.10.1 for the correction"}, "notes": ["The remaining notes are on the crystal's structure and ground state.", "The gap in r²SCAN is typically 20 to 30% too narrow, by our tests."], "caution": "Some of these results are doubtful; see the notes after them.", "structure": {"cell": {"a": 2.765, "b": 9.376, "c": 9.366}, "sites": [["Mg", "4a", 0, 0.1091, 0], ["Mg", "4a", 0, 0.3613, 0.169], ["Si", "4a", 0, 0.373, 0.8143], ["O", "4a", 0, 0.0061, 0.253], ["O", "4a", 0, 0.2477, 0.361], ["O", "4a", 0, 0.2946, 0.642], ["O", "4a", 0, 0.4548, 0.9776]], "relaxed_in": "r²SCAN", "starting_structure": "a calculated one from the Materials Project"}, "values": {"host_band_gap_eV": 6.74, "stable_charges": null, "transition_levels": [{"charges": "+1/0", "above_valence_band_eV": null, "below_conduction_band_eV": null}, {"charges": "0/-1", "above_valence_band_eV": null, "below_conduction_band_eV": null}], "formation_energy_with_fermi_level_at_valence_band_top_eV": {"+1": -2.97, "0": null, "-1": 8.7}, "formation_energy_with_fermi_level_in_mid_gap_eV": 0.4, "growth_for_these_energies": {"favours_the_defect": "most", "chemical_potentials_from_elements_at_0_K_eV": {"F": -5.37, "O": -4.66}, "in_equilibrium_with": ["the phases into which the crystal would decompose, in its place", "elemental Si", "solid Mg₁₄Si₅O₂₄", "solid MgSiO₃ from the Materials Project", "solid Mg₅Si₂O₈F₂ from the Materials Project"]}, "unpaired_electrons": {"+1": 0, "0": 1, "-1": 0}}, "ground_state": {"method": "r²SCAN", "program": "our DFT code", "energy_above_hull_meV_per_atom": 208, "magnetic_order": "none"}, "notes_on_the_results": {"notes": ["Charges from +1 to −1 were calculated, in a supercell of 112 atoms whose images lie 10.9 Å apart. There, at one mean-value k-point, away from Γ, VASP relaxed 13 defect structures with PBEsol, and then, with r²SCAN, the best at each charge that the defect held. A relaxation stops, often at its first step in the second functional, once it is predicted to gain under 4 meV more in the first or 8 meV in the second, and that gain is counted. One that runs out of steps may have up to 50 meV left. The size correction (after Kumagai and Oba) uses a static permittivity of 10.6 to 18.4 by axis. Of three sites it is on the one that is lowest at a charge of +1, by 0.04 and 0.44 eV in PBEsol. Its other charges were started only there, and on another site its levels may differ. Of the four sites that O has, only three were calculated.", "Aligned by the mean electrostatic potential, HSE06's valence-band top lies 0.91 eV below r²SCAN's, and its conduction-band bottom 0.12 eV above r²SCAN's, whose gap is 5.71 eV with the supercell's settings. Unless it is said below, a deep level stays put while those edges move, so its depth changes by that edge's shift.", "The charges' crossing (+1/−1) lies 5.83 eV above the valence-band top.", "At a charge of +1, it has 1 Si at 1.99 Å and 3 Mg at 2.03 to 2.08 Å, where O had 1 Si at 1.71 Å and 3 Mg at 2.01 Å. At a charge of −1, it has 3 Mg at 1.90 Å, where O had 1 Si at 1.71 Å and 3 Mg at 2.01 Å (of which 1 Si is now 2.39 Å away), and lies 0.6 Å off the site. At a charge of 0 the defect has the localised electron. 42% of its orbital is on one Si, with 30% in all on two O and 7% on one F nearby. The Si's 5 bonds to O, of 1.70 to 1.81 Å, change by between −0.05 and +0.45 Å, and its bond to F, of 1.99 Å, lengthens by 0.33 Å.", "Lower forms of this crystal don't count as competing phases. So where a listed phase is only such a form with defects in it, as judged by its atoms' distances to their neighbours, its energy is raised by this crystal's height above that form. These energies put the crystal 180 meV per atom above its competing phases of other formulas, so it is taken as level with them, which narrows the chemical potentials' range or fixes them.", "The following capture's numbers are only for information, and aren't settled, since the energy of one of its two charges isn't. At a charge of 0 the defect can capture a hole from the valence-band top, which frees 5.27 eV. The atoms then move, by 3.2 amu^½ Å in mass-weighted distance, and give 2.95 eV to phonons, so the emission peaks at 2.31 eV. Of that relaxation, 0.49 eV is the correction for the cell's size, mostly for the ions' polarisation beyond it. The motion and its forces are only those within the cell. By the forces that set off that motion, the phonons' mean energy is 56 meV, and so the Huang–Rhys factor is 53. That makes the band 0.95 eV wide at half its height in the cold, and 1.07 eV at 300 K. The two states' parabolas cross 0.45 eV up, which is the classical barrier to capture without light. Any error in HSE06's gap passes into these energies.", "At a charge of 0 the electron is loosely trapped. In our tests such ones came out up to 1.1 eV deeper than in HSE06, so that charge's energy and levels aren't settled.", "These numbers aren't settled, and are only for information. The charges that came out stable are +1, 0 and −1. With the Fermi level at the valence-band top, the formation energy came out at 2.30 eV at a charge of 0. A localised carrier's energy is from an orbital of the distorted cell without it, and moves with its band edge from r²SCAN to HSE06. Counted from the valence-band top, the runs put the level (+1/0) at 5.27 eV and the level (0/−1) at 6.40 eV.", "F₂ and O₂ are taken as no richer than at 1000 K and 1 bar, and all else is at 0 K. With the Fermi level less than 2.97 eV above the valence-band top its energy is below zero, so it would form until it had pushed the Fermi level back. No growth is in equilibrium with so unstable a crystal. Its own atoms' chemical potentials are on average 0.18 eV higher than those that are used, and one element's may be many times that, which would shift the formation energies, but not the levels.", "Only the nearest neighbours are listed, so longer bonds may be left out. HSE06 often makes so wide a gap too narrow, by a few tenths of an eV or, in the widest, by over 2 eV, so levels may lie further from one edge or both than is given, and one just inside the true gap may be missed. The edges' error also passes into the formation energies of charged states, and of those with a shallow or localised carrier.", "The remaining notes are on the crystal's structure and ground state.", "The crystal lies 208 meV per atom above another structure of this formula, a measured one (COD 9014297) in space group Pnma."], "on_the_method": {"known_error": "Twenty donors' levels were 0.15 eV from measured ones on average, but the seven deeper than 0.1 eV were 0.4 off and the worst 1.4; formation energies were 0.5 eV off for Schottky and Frenkel pairs, nearly all in halides, and a like calculation of neutral oxygen vacancies was 0.8 eV off."}}, "run_times": {"this_property": ["Our DFT code, r²SCAN single point (14 atoms, 80 k-points): 11 s on 4 vCPUs (AMD EPYC).", "Our DFT code, HSE06 single point with band energies (14 atoms, 40 k-points, bands at 1 k-point): 22 s on 16 vCPUs (AMD EPYC).", "Our DFT code, r²SCAN single point with band energies (14 atoms, 225 k-points, bands at 4 k-points): 17 s on 4 vCPUs (AMD EPYC).", "Our DFT code, r²SCAN DFPT Γ-point phonons, permittivity and Born charges with their ground state (14 atoms, 80 k-points, further k-points of its own for the field's response): 29 s on 16 vCPUs (AMD EPYC).", "pydefect, finite-size charge corrections, 15 runs: 2 to 3 s each on 4 vCPUs (AMD EPYC), summing to 34 s.", "Its runs, timed or not, include those on the perfect crystal, and any on an element, but not those behind its hull of competing phases."]}}